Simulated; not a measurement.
{"formula": "CaGeO3", "space_group": "Pnma", "property": "surface energy and band edges", "of": {"face": "(1 2 0)", "termination": "O, with O at 0.22 Å and Ca2Ge2O2 at 0.66 Å beneath it as cut"}, "method": {"name": "r²SCAN on a slab, with HSE06 for the band edges that are marked so", "program": "dft", "known_error": "In our tests on ten faces, ionisation energies were on average 0.4 eV off in HSE06 and 0.8 in r²SCAN, and up to 1.1 and 1.7 too low (MgO), and seven faces' affinities 0.3 and 0.4 eV off on average, and up to 0.9 and 1.2; the surface energy is untested."}, "notes": ["The band edges are the crystal's own, and leave out the face's states in the gap.", "The cut breaks 20.6 Ca–O (2.34 to 2.92 Å) and 11.8 Ge–O (1.90 Å) bonds per nm², for the two new faces together.", "The slab is bare and stoichiometric. A learned potential (PET-OMat) chose its cut and starting positions, from which r²SCAN relaxed it, with its middle held. A reconstruction may have been missed.", "The remaining notes are on the crystal's structure and ground state.", "A real form can lie above another if it is made at high pressure or temperature. DFT can also misrank two forms, as r²SCAN puts rutile above anatase, and hcp Co above bcc.", "The gap in r²SCAN is typically 20 to 30% too narrow, by our tests."], "caution": "Some of these results are doubtful; see the notes after them.", "structure": {"cell": {"a": 5.285, "b": 7.449, "c": 5.261}, "sites": [["Ca", "4c", 0.035, 0.25, 0.493], ["Ge", "4a", 0, 0, 0], ["O", "4c", 0.4882, 0.25, 0.5676], ["O", "8d", 0.2145, 0.5351, 0.7136]], "relaxed_in": "r²SCAN", "starting_structure": "a calculated one from the Materials Project", "slab": {"atoms": 120, "thickness_A": 18.3, "surface_cell": {"a": 5.26, "b": 12.93, "gamma": 90.0}}}, "values": {"surface_energy_J_per_m2": 1.16, "ionisation_energy_eV": 7.2, "electron_affinity_eV": 4.32, "ionisation_energy_hse06_eV": 8.03, "electron_affinity_hse06_eV": 4.14, "gap_at_face_eV": 2.52, "filled_surface_states_above_valence_top_eV": 0.36, "tensile_surface_stress_averaged_over_directions_N_per_m": 0.4, "outer_atoms_move_out_from_slab_middle_A": {"O": 0.42}}, "ground_state": {"method": "r²SCAN", "program": "dft", "energy_above_hull_meV_per_atom": 65, "magnetic_order": "none"}, "notes_on_the_results": {"notes": ["Relaxing moves O atoms by up to 1.2 Å, so the values are of a face that has rearranged, and may no longer end as it was cut.", "The remaining notes are on the crystal's structure and ground state.", "The crystal lies 65 meV per atom above another structure of this formula, one from the Materials Project in space group I4_1/a."]}, "run_times": {"this_property": ["The learned potential PET-OMat, first guess at the structure, which DFT may not use (20 atoms): 11 s on 4 vCPUs (Intel Xeon).", "The learned potential PET-OMat, screening and relaxations of candidate slabs, 3 runs (at most 128 atoms): from 78 s (1 face) to 10 min (12 faces) on 16 vCPUs, summing to 14 min.", "r²SCAN relaxation in a fixed cell (80 atoms, 8 k-points, cell with vacuum, 6 steps): 71 s on 16 vCPUs (Intel Xeon 6975P-C).", "r²SCAN single point, 2 runs: 15 s (20 atoms, 64 k-points) and 87 s (80 atoms, 8 k-points, cell with vacuum) on 4 vCPUs.", "r²SCAN relaxation in a fixed cell, 5 runs (cell with vacuum): from 19 s (40 atoms, 12 k-points, 5 steps) to 93 s (120 atoms, 8 k-points, 7 steps) on 16 vCPUs (AMD EPYC), summing to 3.8 min.", "r²SCAN single point, 6 runs (cell with vacuum): from 16 s (40 atoms, 16 k-points) to 62 s (120 atoms, 8 k-points) on 16 vCPUs (AMD EPYC), summing to 2.9 min.", "r²SCAN single point, 5 runs: from 10 s (20 atoms, 60 k-points) to 42 s (40 atoms, 12 k-points, cell with vacuum) on 4 vCPUs (AMD EPYC), summing to 2.0 min.", "r²SCAN single point with band energies, 3 runs (cell with vacuum): from 54 s (60 atoms, 12 k-points, bands at 22 k-points) to 3.4 min (120 atoms, 8 k-points, bands at 18 k-points) on 16 vCPUs (AMD EPYC), summing to 5.3 min.", "r²SCAN single point with band energies, 2 runs (20 atoms, bands at 1 k-point): 10 s (32 k-points) and 11 s (54 k-points) on 4 vCPUs (AMD EPYC).", "HSE06 single point, 4 runs: from 16 s (20 atoms, 54 k-points) to 93 s (80 atoms, 3 k-points, cell with vacuum) on 16 vCPUs (AMD EPYC), summing to 3.3 min.", "Together these used 8.5 vCPU-hours.", "These runs were for 3 cuts of its faces together."]}}